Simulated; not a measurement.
{"formula": "TaFeRuGa", "space_group": "F-43m", "property": "elastic stiffness", "method": {"name": "r²SCAN, from the stresses under strains of about 1% with the atoms relaxed, at 0 K", "program": "dft", "known_error": "In our tests of r²SCAN on semiconductors and insulators without moments, the bulk modulus was typically 6% from the measured one (167 crystals), and the shear modulus 4%, mostly too high (57). The strained cells have tetrahedra with Blöchl's correction."}, "notes": ["The constants are the independent ones, in Voigt's notation.", "The first three moduli are a polycrystal's, as Hill's means of Reuss's and Voigt's bounds, and they give the sound speeds and the Debye temperature. The hydrostatic bulk modulus is a single crystal's, in the limit of zero pressure. The minimum conductivity is Cahill's estimate of what vibrations alone would carry in the same solid fully disordered, at high temperature, and isn't the crystal's.", "An elastically stable crystal can still have unstable vibrations.", "The values leave out spin–orbit coupling.", "The remaining notes are on the crystal's structure and ground state.", "r²SCAN puts the magnetic metals Cr, Fe and Co too low in energy beside many of their compounds, so one that has been made can seem unstable, most of all where that element is among its competing phases.", "In an intermetallic compound, boride, carbide or silicide of a transition metal, the gap in r²SCAN can be too wide as well as too narrow."], "structure": {"cell": {"a": 6.025}, "sites": [["Ta", "4a", 0, 0, 0], ["Fe", "4c", 0.25, 0.25, 0.25], ["Ru", "4d", 0.75, 0.75, 0.75], ["Ga", "4b", 0.5, 0.5, 0.5]], "relaxed_in": "r²SCAN", "starting_structure": "a calculated one from the Open Quantum Materials Database"}, "values": {"bulk_modulus_GPa": 250, "shear_modulus_GPa": 133, "young_modulus_GPa": 340, "poisson_ratio": 0.27, "elastically_stable": true, "elastic_constants_GPa": {"C11": 413, "C12": 169, "C44": 141}, "density_g_per_cm3": 12.4, "hydrostatic_bulk_modulus_GPa": 250, "bulk_modulus_bounds_GPa": [250, 250], "shear_modulus_bounds_GPa": [133, 134], "universal_anisotropy_index": 0.03, "bulk_over_shear_modulus": 1.87, "young_moduli_along_x_y_z_GPa": [316, 316, 316], "linear_compressibilities_along_x_y_z_per_TPa": [1.33, 1.33, 1.33], "longitudinal_sound_speed_km_per_s": 5.88, "transverse_sound_speed_km_per_s": 3.28, "mean_sound_speed_km_per_s": 3.66, "debye_temperature_K": 455, "minimum_lattice_thermal_conductivity_W_per_m_K": 1.2}, "ground_state": {"method": "r²SCAN", "program": "dft", "energy_above_hull_meV_per_atom": 66, "magnetic_order": "none"}, "run_times": {"this_property": ["r²SCAN relaxation in a fixed cell for the elastic constants, 2 runs (4 atoms, 17×17×17 k-mesh, 4 steps): 17 s each on 16 vCPUs (AMD EPYC)."]}}